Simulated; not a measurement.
{"formula": "LiNbO3", "space_group": "R3c", "property": "the elastic constants, and the bulk, shear and Young's moduli", "method": {"name": "small strains, starting from the crystal as relaxed in rev-vdW-DF2", "program": "VASP 6.6.1", "run_in": "rev-vdW-DF2", "as_run": ["VASP strained the relaxed crystal, in rev-vdW-DF2."], "in_general": "The cell is strained slightly along each independent direction, its atoms are relaxed, and the elastic constants are read from the stresses, in the ground state's own method and magnetic order. The moduli are Hill's means for a dense polycrystal at 0 K. They say how a perfect crystal gives at first, and nothing of when it yields or breaks. Our DFT code, VASP or ABINIT gives the forces and stresses, and our own scripts fit the constants to them. Outside our DFT code they also relax the atoms, and they correct VASP's stress for its cutoff."}, "notes": ["VASP strained the relaxed crystal, in rev-vdW-DF2."], "structure": {"cell": {"a": 5.149, "c": 13.912}, "sites": [["Li", "6a", 0, 0, 0], ["Nb", "6a", 0, 0, 0.2187], ["O", "18b", 0.0437, 0.3434, 0.2826]], "relaxed_in": "rev-vdW-DF2", "starting_structure": "a measured one from the Crystallography Open Database"}, "values": {"bulk_modulus_in_GPa": 114, "shear_modulus_in_GPa": 65, "Young's_modulus_in_GPa": 165}, "notes_on_the_results": {"notes": ["Elastic constants in GPa (atoms relaxed under strains of about 1%, x along a and y in the plane of a and b): C₁₁ = 200, C₁₂ = 62.1, C₁₃ = 68.3, C₃₃ = 230, C₄₄ = 59.3, C₁₄ = 8.9.", "A polycrystal, by Hill's mean: bulk modulus 114 GPa, shear modulus 65.5 GPa, Young's modulus 165 GPa, Poisson's ratio 0.26."]}, "run_times": {"this_calculation": ["The learned potential PET-OMat, finite-difference Hessian to precondition DFT's relaxation, 5 runs (10 atoms): 9 to 11 s each on 4 vCPUs (Intel Xeon), summing to 50 s.", "VASP, rev-vdW-DF2 relaxation in a fixed cell for the elastic constants, 5 runs (10 atoms, 6×6×6 k-mesh): from 2.4 min (2 steps) to 4.7 min (4 steps) on 16 vCPUs, summing to 18 min.", "Together these used 4.9 vCPU-hours."]}}